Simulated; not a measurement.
{"formula": "Rh2O3", "space_group": "R-3c", "property": "relaxed structure and ground state", "method": {"name": "vdW-DF-cx", "program": "VASP 6.6.1", "in_general": "The crystal is relaxed with density functional theory in VASP, a plane-wave PAW code, using vdW-DF-cx, a nonlocal van der Waals functional, with spin. DFT starts from a learned potential's guess (PET-MAD or PET-OMat) where that lies near the starting structure, and from the starting structure too where the guess goes far. A few collinear magnetic orders are tried wherever a moment survives, and the relaxation keeps the starting symmetry unless such an order lowers it. All this is at 0 K, for perfectly ordered crystals, without zero-point energy, spin–orbit coupling or a Hubbard U. VASP gives the energies, forces and stresses, and our own optimiser moves the atoms and the cell, with the stress corrected for the finite cutoff."}, "values": {"volume_Å3_per_atom": 10.51, "density_g_per_cm3": 8.02, "formation_energy_eV_per_atom": -0.77, "band_gap_eV": 0.63, "least_direct_gap_eV": 0.88, "magnetic_order": "none"}, "structure": {"cell": {"a": 5.134, "c": 13.816}, "sites": [["Rh", "12c", 0, 0, 0.1504], ["O", "18e", 0.2997, 0, 0.25]], "relaxed_in": "vdW-DF-cx", "starting_structure": "a calculated one from the Materials Project", "before_relaxation": {"space_group": "R-3c", "cell": {"a": 5.143, "c": 13.887}, "sites": [["Rh", "12c", 0, 0, 0.1508], ["O", "18e", 0.2999, 0, 0.25]]}}, "notes_on_the_results": {"notes": ["Relaxed Rh₂O₃: space group R-3c, 10 atoms in the primitive cell, 10.51 Å³ per atom, 8.02 g/cm³", "Neighbours: Rh has 6 O (3 at 2.03 and 3 at 2.06 Å) [RhO₆ octahedron, angles 80 to 101°]. O has 4 Rh (2 at 2.03 and 2 at 2.06 Å). The shortest Rh–Rh distance is 2.75 Å.", "Formation energy: −0.770 eV per atom, from fcc Rh (space group Fm-3m) and O₂ molecules.", "Magnetism: no moments survive from a start with parallel spins.", "Band gap (vdW-DF-cx): 0.63 eV, indirect, from Γ to the zone-boundary point k = (0, 0.5, 1). The least direct gap is 0.88 eV, at a point near k = (0, 0.15, 0.16). Here k is in the reciprocal axes of the conventional cell."]}, "run_times": {"this_calculation": ["VASP, vdW-DF-cx single point, 2 runs (10 atoms): 45 s (4×4×4 k-mesh, spin-polarised, light settings) and 52 s (6×6×6 k-mesh) on 16 vCPUs (Intel Xeon).", "The learned potential PET-OMat, finite-difference Hessian to precondition DFT's relaxation (10 atoms): 8 s on 4 vCPUs (Intel Xeon).", "VASP, vdW-DF-cx relaxation (10 atoms, 108 k-points, 3 steps): 84 s on 16 vCPUs (Intel Xeon).", "VASP, vdW-DF-cx single point with band energies (10 atoms, 6×6×6 k-mesh, bands at 189 k-points): 3.0 min on 16 vCPUs (AMD EPYC).", "Together these used 98 vCPU-minutes."]}}